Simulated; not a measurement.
{"formula": "YGaO3", "space_group": "Pnma", "property": "point defect", "of": {"defect": "Cr on Ga's site"}, "method": {"name": "HSE06 supercell at one k-point, with the atoms held where r²SCAN left them after a search in PBEsol, and corrected for its size", "program": "VASP 6.6.1, with our DFT code for the band gap and the permittivities, and pydefect 0.10.1 for the correction", "known_error": "Twelve levels of V to Ni in five semiconductors, none an oxide or halide, lay 0.2 eV too near the valence band on average and up to 0.75."}, "notes": ["Charges from +3 to −1 were calculated, in a supercell of 80 atoms whose images lie 10.5 Å apart. There, at one mean-value k-point, away from Γ, VASP relaxed 23 defect structures with PBEsol, and then, with r²SCAN, the best at each charge that the defect held. A relaxation stops, often at its first step in the second functional, once it is predicted to gain under 4 meV more in the first or 8 meV in the second, and that gain is counted. One that runs out of steps may have up to 50 meV left. The size correction (after Kumagai and Oba) uses a static permittivity of 17.5 to 19.9 by axis.", "Only the nearest neighbours are listed, so longer bonds may be left out.", "The remaining notes are on the crystal's structure and ground state.", "The gap in r²SCAN is typically 20 to 30% too narrow, by our tests."], "caution": "Some of these results are doubtful; see the notes after them.", "values": {"host_band_gap_eV": 5.82, "stable_charges": [3, 2, 1, 0, -1], "transition_levels": [{"charges": "+3/+2", "above_valence_band_eV": 0.1, "below_conduction_band_eV": 5.72}, {"charges": "+2/+1", "above_valence_band_eV": 0.69, "below_conduction_band_eV": 5.13}, {"charges": "+1/0", "above_valence_band_eV": 1.63, "below_conduction_band_eV": 4.18}, {"charges": "0/-1", "above_valence_band_eV": 5.3, "below_conduction_band_eV": 0.51}]}, "structure": {"cell": {"a": 5.536, "b": 7.545, "c": 5.256}, "sites": [["Y", "4c", 0.0671, 0.25, 0.4821], ["Ga", "4a", 0, 0, 0], ["O", "4c", 0.4651, 0.25, 0.6057], ["O", "8d", 0.197, 0.5543, 0.6952]], "relaxed_in": "r²SCAN", "starting_structure": "a calculated one from the Materials Cloud three-dimensional crystals database, as copied in the data set Massive Atomic Diversity"}, "ground_state": {"method": "r²SCAN", "program": "our DFT code", "energy_above_hull_meV_per_atom": 31, "magnetic_order": "none"}, "notes_on_the_results": {"notes": ["VASP then ran HSE06 on five of the defect's structures and on the perfect cell, with the atoms held. Those are the states that were stable in r²SCAN or might become so, and the hybrid hasn't tested any other charge. The valence-band top is the perfect cell's highest level, moved by r²SCAN's step from its k-point to the true top, and the gap of 5.8 eV is HSE06's by our DFT code.", "As the Fermi level rises through the gap, the defect's charge goes from +3 to +2, then +1, then 0, then −1. (+3/+2) lies 0.10 eV above the valence-band top and 5.72 eV below the conduction-band bottom. (+2/+1) lies 0.69 eV above the valence-band top and 5.13 eV below the conduction-band bottom. (+1/0) lies 1.63 eV above the valence-band top and 4.18 eV below the conduction-band bottom. (0/−1) lies 5.30 eV above the valence-band top and 0.51 eV below the conduction-band bottom.", "Counting from the valence-band top, the study from r²SCAN's energies, in the same gap, has (+3/+2) at 0.91 eV; (+2/+1) at 1.35 eV; (+1/0) at 2.07 eV; (0/−1) at 5.63 eV.", "At a charge of +3, it has 6 O at 1.82 to 1.87 Å, where Ga had 6 O at 1.98 to 2.01 Å. At a charge of +2, with one unpaired electron and 88% of the atoms' spin on one Cr, it has 6 O at 1.86 to 1.92 Å, where Ga had 6 O at 1.98 to 2.01 Å. At a charge of +1, with two unpaired electrons and 97% of the atoms' spin on one Cr, it has 6 O at 1.91 to 1.95 Å, where Ga had 6 O at 1.98 to 2.01 Å. At a charge of 0, with three unpaired electrons and 97% of the atoms' spin on one Cr, it has 6 O at 1.98 to 2.01 Å, where Ga had 6 O at 1.98 to 2.01 Å. At a charge of −1, with four unpaired electrons and 95% of the atoms' spin on one Cr, it has 6 O at 2.02 to 2.18 Å, where Ga had 6 O at 1.98 to 2.01 Å.", "At a charge of +3, HSE06 leaves a force of 0.7 eV/Å, net of any in the perfect cell, on an atom, so that state might gain up to some tenths of an eV by relaxing.", "Where Cr has a partly filled d or f shell, its levels are less sure, since its structures and spins are r²SCAN's, and a hybrid too can misplace such a shell. That near the valence-band top, and at so high a charge, (+3/+2) may not lie in the gap at all, given the error of the correction for the cell's size.", "HSE06 often makes so wide a gap too narrow, by a few tenths of an eV or, in the widest, by over 2 eV, so levels may lie further from one edge or both than is given, and one just inside the true gap may be missed."]}, "run_times": {"this_property": ["Our DFT code, r²SCAN single point (20 atoms, 54 k-points): 10 s on 4 vCPUs (AMD EPYC).", "Our DFT code, HSE06 single point with band energies (20 atoms, 24 k-points, bands at 2 k-points): 43 s on 16 vCPUs (AMD EPYC).", "Our DFT code, r²SCAN single point with band energies (20 atoms, 96 k-points, bands at 4 k-points): 16 s on 4 vCPUs (AMD EPYC).", "Our DFT code, r²SCAN DFPT Γ-point phonons, permittivity and Born charges with their ground state (20 atoms, 54 k-points, further k-points of its own for the field's response): 30 s on 16 vCPUs (AMD EPYC).", "pydefect, finite-size charge corrections, 28 runs: 2 to 3 s each on 4 vCPUs, summing to 66 s.", "Its runs, timed or not, include those on the perfect crystal, and the semilocal search for the defect's structures."]}}